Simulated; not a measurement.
{"formula": "FrEuBi", "space_group": "P4/nmm", "property": "electric field gradients and quadrupole couplings", "method": {"name": "r²SCAN+rVV10", "program": "dft", "known_error": "In our tests on 74 crystals, none a known magnet or with a U, 83 quadrupole couplings lay typically 10% from the measured ones, but small ones can be far off, and in four salts with nearly degenerate d orbitals Fe's Mössbauer splittings were mostly 1.6 to 3 times too large."}, "notes": ["The gradients are for atoms at rest. Vzz is the tensor's principal value of largest size. A coupling is the size of eQVzz/h, for the isotope's tabulated quadrupole moment Q (Stone, IAEA, INDC(NDS)-0833, 2021, and for Bi arXiv:2503.19488). The gradients are calculated with harder PAW data than usual, which can change the gradients at elements other than Bi by about a tenth.", "Spin–orbit coupling is left out, which can move the gradients at and beside Eu and Bi. In our tests it moved some heavy elements' by next to nothing, and Bi's in Bi₂Se₃ by over half.", "We haven't compared a gradient at Eu with measurement, so the known error doesn't cover it.", "The gradients are those of the magnetic state, whose order, uneven filling of the orbitals or slight distortion can give a site a gradient or an asymmetry that the structure's symmetry forbids. Where it makes a site's atoms differ, the largest is given. An NQR line leaves out the hyperfine field of that order, which would split it.", "The remaining notes are on the crystal's structure and ground state.", "Nearly all the compounds of Fr from which the hull is built are copies of like elements' compounds, so a missing competing phase is likelier than usual.", "r²SCAN can make the volume of a compound of divalent Eu 5% too small.", "r²SCAN puts europium's filled 4f states too high, so the real gap may be much wider than r²SCAN's.", "With spin–orbit coupling a gap in r²SCAN+rVV10 is usually too narrow, so it needn't be nearer the real one than the gap without.", "r²SCAN+rVV10 can choose the wrong magnetic order, or give one to a crystal that really has none."], "caution": "Some of these results are doubtful; see the notes after them.", "structure": {"origin_choice": 2, "cell": {"a": 5.657, "c": 9.032}, "sites": [["Fr", "2c", 0.25, 0.25, 0.3672], ["Eu", "2a", 0.75, 0.25, 0], ["Bi", "2c", 0.25, 0.25, 0.8064]], "relaxed_in": "r²SCAN+rVV10", "starting_structure": "a guess, made by putting other elements into another crystal's structure, with its cell estimated from like compounds, by learned potentials and a fit to DFT's volumes"}, "values": {"sites": {"Fr": {"Vzz_1e21_V_per_m2": 0.66, "asymmetry": 0.84}, "Eu": {"Vzz_1e21_V_per_m2": 6.27, "asymmetry": 0.08, "isotope": "151Eu", "quadrupole_coupling_size_MHz": 137, "highest_NQR_line_MHz": 41.0}, "Bi": {"Vzz_1e21_V_per_m2": 11.8, "asymmetry": 0.09, "Vzz_axis": "along c", "isotope": "209Bi", "quadrupole_coupling_size_MHz": 120, "highest_NQR_line_MHz": 20.0}}}, "ground_state": {"method": "r²SCAN+rVV10", "program": "dft", "energy_above_hull_meV_per_atom": 0, "magnetic_order": "antiferromagnetic", "kind_of_order_is_decided_in_this_method": false}, "notes_on_the_results": {"notes": ["By Löwdin's projections, Bi's p orbital along the axis of Vzz holds 1.38 electrons, and the two across it 1.41 each on average. These counts move charge from anions to cations, so they compare only between sites with like neighbours, and to about 0.03 electron. In our tests an imbalance of under 0.2 electron followed the gradient poorly.", "Where the asymmetry is near 1, Vzz's sign and axis say little.", "The remaining notes are on the crystal's structure and ground state.", "The magnetic order is undecided, since the lowest states are too close to rank with confidence.", "In its magnetic order, a distortion strains the crystal by up to 0.3%, which is averaged out in the structure that is given."]}, "run_times": {"this_property": ["r²SCAN+rVV10 single point with electric field gradients (12 atoms, 64 k-points, spin-polarised, 800 eV cutoff): 1.9 min on 16 vCPUs (Intel Xeon).", "r²SCAN+rVV10 single point (12 atoms, 64 k-points, spin-polarised): 47 s on 16 vCPUs (Intel Xeon).", "Together these used 44 vCPU-minutes."]}}